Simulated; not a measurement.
{"formula": "NdBi2O4Br", "space_group": "P4/mmm", "property": "point defect", "of": {"defect": "Br vacancy"}, "method": {"name": "DD-RSH-CAM supercell at one k-point, with the atoms held where r²SCAN left them after a search in PBEsol, and corrected for its size", "program": "VASP 6.6.1, with our DFT code for the band gap and the permittivities, and pydefect 0.10.1 for the correction", "known_error": "Seven anion vacancies' levels were 0.2 eV from measured ones on average."}, "notes": ["Charges from +1 to −1 were calculated, in a supercell of 64 atoms whose images lie 11.2 Å apart. There, at one mean-value k-point, away from Γ, VASP relaxed five defect structures with PBEsol, and then, with r²SCAN, the best at each charge that the defect held. A relaxation stops, often at its first step in the second functional, once it is predicted to gain under 4 meV more in the first or 8 meV in the second, and that gain is counted. One that runs out of steps may have up to 50 meV left. The size correction (after Kumagai and Oba) uses a static permittivity of 15 to 35 by axis.", "The remaining notes are on the crystal's structure and ground state.", "Nd is calculated as trivalent, with its 4f electrons held in the core, so their moment and levels are left out. Its PAW file is pslibrary's, regenerated with an added f projector that was set by agreement with VASP.", "The gap in r²SCAN is typically 20 to 30% too narrow, by our tests.", "With spin–orbit coupling a gap in r²SCAN is usually too narrow, so it needn't be nearer the real one than the gap without.", "The ground state's values with spin–orbit coupling are our DFT code's without it, plus the changes that VASP finds in r²SCAN, since our DFT code can't add it with our PAW files that hold 4f electrons in the core."], "caution": "Some of these results are doubtful; see the notes after them.", "structure": {"cell": {"a": 3.945, "c": 9.344}, "sites": [["Nd", "1a", 0, 0, 0], ["Bi", "2h", 0.5, 0.5, 0.272], ["O", "4i", 0, 0.5, 0.1571], ["Br", "1b", 0, 0, 0.5]], "relaxed_in": "r²SCAN", "starting_structure": "a measured one from the Crystallography Open Database"}, "values": {"host_band_gap_eV": 2.67, "stable_charges": [1, 0], "transition_levels": [{"charges": "+1/0", "above_valence_band_eV": 2.67, "below_conduction_band_eV": 0.0, "kind": "shallow donor"}]}, "ground_state": {"method": "r²SCAN", "program": "our DFT code", "energy_above_hull_meV_per_atom": 0, "magnetic_order_without_4f_moments": "none"}, "notes_on_the_results": {"notes": ["VASP then ran DD-RSH-CAM on two of the defect's structures and on the perfect cell, with the atoms held. Those are the states that were stable in r²SCAN or might become so, and the hybrid hasn't tested any other charge. The valence-band top is the perfect cell's highest level, moved by r²SCAN's step from its k-point to the true top, and the gap of 2.7 eV is DD-RSH-CAM's by our DFT code. These values leave out spin–orbit coupling, which narrows the ground state's gap by 0.17 eV. The 4f electrons of Nd are held in the core, so any band edge, level or trapping that they would bring is left out. DD-RSH-CAM's share of exact exchange falls from 100% at short range to 18% at long range, which is the inverse of the crystal's electronic permittivity, and is half way between at 0.4 Å.", "As the Fermi level rises through the gap, the defect's charge goes from +1 to 0. (+1/0) is shallow: no deeper state of its electron was found, and a hydrogen-like model with a calculated band mass of 0.28 free-electron masses binds it by under 0.01 eV. No negative state was found to be stable in the gap.", "Counting from the valence-band top, the study from r²SCAN's energies, in HSE06's gap of 2.1 eV, has (+1/0) shallow, under 0.01 eV from the conduction-band bottom by a hydrogen-like model.", "At a charge of +1, its 8 nearest Bi (at first 3.51 Å away) move about 0.05 Å outwards, its 8 nearest O (at first 3.76 Å away) move by under 0.05 Å on average, and its 4 nearest Br (at first 3.95 Å away) move about 0.1 Å inwards.", "In DD-RSH-CAM some of the charge is in a band at a charge of 0, so that state is left out.", "These further numbers aren't settled. A state at a charge of 0 isn't counted, since some of the charge is in a band. If it is counted, then by DD-RSH-CAM's own states, at +1 and 0, (+1/0) lies 0.23 eV inside the conduction band. The energy of so spread an electron depends on the cell. At its one k-point, the perfect crystal's lowest empty level lies 0.76 eV above the conduction-band bottom, and the electron gains up to 0.31 eV by exchange with itself.", "A shallow level's depth isn't the hybrid's own, since the model takes its mass and permittivity from the study in r²SCAN. In our tests on nine oxides of Zn, Cd or main-group metals, DD-RSH-CAM's gap was always wider than the measured one, by 0.7 eV on average. So this gap may be too wide, and levels may lie nearer one edge or both than is given.", "The remaining notes are on the crystal's structure and ground state.", "The ground state's band edges weren't searched for again with spin–orbit coupling, so its gap with that may be too wide."]}, "run_times": {"this_property": ["Our DFT code, r²SCAN DFPT permittivity and Born charges with their ground state (8 atoms, 100 k-points, 400-point k-mesh for the field's response in a reduced basis, 1,176-point k-mesh for the sum of the electric susceptibility): 2.1 min on 4 vCPUs (AMD EPYC).", "Our DFT code, RPA@r²SCAN dielectric matrix at one q-point with its ground state (8 atoms, 4 k-points, 1,305 empty bands, 150 eV screening cutoff): 17 s on 16 vCPUs (Intel Xeon).", "Our DFT code, DD-RSH-CAM single point (8 atoms, 64 k-points): 28 s on 16 vCPUs (Intel Xeon).", "Our DFT code, DD-RSH-CAM's screened stand-in single point with band energies (8 atoms, 64 k-points, bands at 1 k-point): 30 s on 16 vCPUs (Intel Xeon).", "Our DFT code, r²SCAN single point, 2 runs (8 atoms): 5 s (64 k-points) and 6 s (256 k-points) on 4 vCPUs (Intel Xeon).", "Our DFT code, HSE06 single point with band energies (8 atoms, 64 k-points, bands at 1 k-point): 20 s on 16 vCPUs (Intel Xeon).", "Our DFT code, r²SCAN single point with band energies (8 atoms, 128 k-points, bands at 4 k-points): 5 s on 4 vCPUs (AMD EPYC).", "Our DFT code, r²SCAN DFPT Γ-point phonons, permittivity and Born charges with their ground state (8 atoms, 100 k-points, 400-point k-mesh for the field's response in a reduced basis, 1,176-point k-mesh for the sum of the electric susceptibility): 61 s on 16 vCPUs (AMD EPYC).", "pydefect, finite-size charge corrections, 5 runs: 2 s each on 4 vCPUs (Intel Xeon), summing to 10 s.", "Its runs, timed or not, include those on the perfect crystal, and the semilocal search for the defect's structures."]}}